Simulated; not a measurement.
{"formula": "MoSe2", "space_group": "P6_3/mmc", "property": "a dopant's or impurity's charge states, levels and formation energy", "of": {"defect": "interstitial Cu"}, "series": ["Guests between the atoms in MoSe2 (P6_3/mmc)", "Cu between the atoms in different crystals"], "results": {"r²SCAN+rVV10": {"method": {"name": "r²SCAN+rVV10 supercell at one k-point, searched from several starting structures in PBEsol, corrected for its size, and set against HSE06's band edges, with the energies of the states that are stable or nearly so from a larger supercell of 114 atoms at four k-points", "program": "VASP 6.6.1 for the supercells and the alignment of the band edges, and our DFT code for the host's permittivities, gap in HSE06 and competing phases, with our own scripts for the search, the relaxations and the size correction", "known_error": "As it's run here, against 10 measured levels of interstitials (all in Si or Ge), this method was 0.08 eV off on average, or 7% of the gap (18% at worst), where guessing mid-gap is 27% off. Any that it didn't find in the gap (2) count as at its edge. That passed our mark. The tests of the method as it's run here weren't blind: the calculation, and our rules for which values count, were refined after results on those cases had been seen, though nothing was fitted to them. Formation energies were checked only for 8 interstitial 3d metals in Si, and were 0.43 eV (16%) from measured ones on average, and mostly too low.", "formation_energies": "They are VASP's, all lowered by 0.03 eV, which is our DFT code's difference from it on single points at a charge of +1, each with its own elements. That is because VASP's PAW files here are lighter."}, "values": {"host_band_gap_in_HSE06_eV": 1.39, "stable_charges": [1, 0], "transition_levels": [{"charges": "+1/0", "rests_on": "a hydrogen-like model with r²SCAN's band mass", "above_valence_band_eV": 1.34, "below_conduction_band_eV": 0.05, "kind": "shallow donor"}], "formation_energy_with_fermi_level_at_valence_band_top_eV": {"+1": 0.47, "0": 1.81, "-1": 3.38}, "formation_energy_with_fermi_level_in_mid_gap_eV": 1.17, "growth_for_these_energies": {"favours_the_defect": "most", "chemical_potentials_from_elements_at_0_K_eV": {"Cu": 0.0}, "in_equilibrium_with": ["elemental Cu"]}}, "bader_charges": {"method": "Bader's partition of r²SCAN+rVV10's density in our DFT code, on VASP's structures and spins, in units of e. They are usually much smaller than formal charges.", "by_the_cell's_charge": {"+1": {"guest": 0.43, "nearest_neighbours": [{"element": "Mo", "count": 1, "mean_charge": 1.05, "in_the_perfect_crystal": 1.07}, {"element": "Se", "count": 4, "mean_charge": -0.58, "in_the_perfect_crystal": -0.53}]}}}, "second_code": {"method": "Our DFT code repeated the stable states in r²SCAN+rVV10 as single points on VASP's structures and spins, with its own PAW files and its own energies of the elements. It then searched each for a lower electronic state, with the spin free and the atoms held. The structures, the band edges, any change in a larger supercell and any hydrogen-like estimate are taken from the first calculation, so those aren't checked.", "formation_energy_from_the_elements_in_mid_gap": {"dft_eV": 1.17, "difference_as_percent": -2.3}, "search_by_charge": {"+1": "It found no state more than 0.05 eV lower."}}}, "HSE06": {"method": {"name": "HSE06 supercell at one k-point, with the atoms relaxed from where r²SCAN+rVV10 left them after a search in PBEsol, and corrected for its size, with r²SCAN+rVV10's changes of energy in a larger supercell of 114 atoms at four k-points", "program": "Our DFT code, after the semilocal runs in VASP 6.6.1, with our own scripts for the search, the relaxations and the size correction", "known_error": "As it's run here, against 9 measured levels of interstitials (all in Si or Ge), this method was 0.13 eV off on average, or 12% of the gap (28% at worst), where guessing mid-gap is 26% off. Any that it didn't find in the gap (2) count as at its edge. That missed our pass mark, since it lacked over a fifth of the levels. It gave no value for 1 more. The tests of the method as it's run here weren't blind: the calculation, and our rules for which values count, were refined after results on those cases had been seen, though nothing was fitted to them."}, "values": {"host_band_gap_eV": 1.41, "stable_charges": [1, 0], "transition_levels": [{"charges": "+1/0", "above_valence_band_eV": 1.15, "below_conduction_band_eV": 0.26, "doubt": "One of its states may have a widely spread carrier, so it is less sure"}]}}, "DD-RSH-CAM": {"method": {"name": "DD-RSH-CAM supercell at one k-point, with the atoms relaxed from where r²SCAN+rVV10 left them after a search in PBEsol, and corrected for its size, with r²SCAN+rVV10's changes of energy in a larger supercell of 114 atoms at four k-points", "program": "Our DFT code, after the semilocal runs in VASP 6.6.1, with our own scripts for the search, the relaxations and the size correction", "known_error": "As it's run here, against 9 measured levels of interstitials (all in Si or Ge), this method was 0.23 eV off on average, or 20% of the gap (54% at worst), and mostly too high, where guessing mid-gap is 26% off. Any that it didn't find in the gap (2) count as at its edge. That missed our pass mark, since it lacked over a fifth of the levels. It gave no value for 1 more. The tests of the method as it's run here weren't blind: the calculation, and our rules for which values count, were refined after results on those cases had been seen, though nothing was fitted to them."}, "values": {"host_band_gap_eV": 1.38, "stable_charges": [1, 0], "transition_levels": [{"charges": "+1/0", "above_valence_band_eV": 1.1, "below_conduction_band_eV": 0.28, "doubt": "One of its states may have a widely spread carrier, so it is less sure"}]}}}, "formation_energy_from_the_elements_in_mid_gap": {"about": "The guest comes from its element at 0 K, and any atom that it replaces returns to its own, so no compound limits their chemical potentials. The Fermi level is in the middle of HSE06's gap, and each method has its own lowest charge there. The elements have r²SCAN's structures and magnetic orders in each method, but for weak moments and moves worth under 0.05 eV, and any change that r²SCAN found in a larger supercell is added in each. Unless it's noted otherwise, the r²SCAN and rev-vdW-DF2 values are VASP's, shifted by our DFT code's difference from it on single points in r²SCAN. The HSE06 value comes from the same code and supercells as its levels, with no dispersion forces. The rev-vdW-DF2 value comes from single points in VASP on r²SCAN's structures and spins, at each charge within 0.5 eV of the lowest in r²SCAN. HSE06's and rev-vdW-DF2's formation energies haven't been checked against measurements.", "r²SCAN+rVV10": {"program": "VASP, shifted towards our DFT code", "charge": 1, "energy_eV": 1.17}, "HSE06": {"program": "our DFT code", "charge": 1, "energy_eV": 1.11, "by_charge_with_fermi_level_at_valence_band_top_eV": {"+1": 0.41, "0": 1.56}}, "rev-vdW-DF2": {"program": "VASP, shifted towards our DFT code", "charge": 1, "energy_eV": 1.24}, "agreement": {"on_the_sign": "they agree", "spread_eV": 0.13, "spread_as_percent_of_the_mean_size": 11}}, "explaining_quantities": {"about": "These are for the first supercell, and the charges that came out stable, except those whose energy is only an estimate. Each functional relaxes from the last one's structure, and stops once it's predicted to gain under 8 meV more (16 in r²SCAN, after its first step), so distances may be a few hundredths of an Å off its own minimum, or still the last one's. One k-point can split bonds that should be equal, by as much as 6% for a soft centre in a narrow gap, and so a splitting of that size doesn't show a real distortion. A guest's move off its site may be false too. Orbitals are Kohn–Sham ones at the supercell's one k-point, which misses the band edges, and count from that functional's own valence-band top with no correction for the cell's charge, so they aren't transition levels. The nearest atoms needn't all be bonded.", "host_band_edges_on_r²SCAN+rVV10's_structure_with_the_mean_potentials_aligned": {"r²SCAN+rVV10": {"valence_band_top_eV": 0.0, "conduction_band_bottom_eV": 0.98}, "HSE06": {"valence_band_top_eV": -0.24, "conduction_band_bottom_eV": 1.15}}, "host_static_permittivity_in_r²SCAN_principal_values": [6.8, 16.4, 16.4], "r²SCAN+rVV10": {"moments_and_shares": "within VASP's atomic spheres", "by_charge": {"+1": {"no_atom_moved_in_this_functional": true, "nearest_atoms_Å": {"Se": [2.26, 2.33, 2.34, 2.35], "Mo": [2.74]}, "largest_move_of_a_host_atom_Å": 0.15, "the_cell's_moment_μB": 0, "highest_filled_orbital": {"eV": -0.23, "percent_on_the_guest": 2}, "lowest_empty_orbital": {"eV": 1.17, "percent_on_the_guest": 2}}}}, "HSE06": {"moments_and_shares": "Hirshfeld's and Voronoi's, in our DFT code", "by_charge": {"+1": {"nearest_atoms_Å": {"Se": [2.28, 2.34, 2.35, 2.36], "Mo": [2.76]}, "largest_move_of_a_host_atom_Å": 0.15, "the_cell's_moment_μB": 0, "highest_filled_orbital": {"eV": -0.25, "percent_on_the_guest": 1}, "lowest_empty_orbital": {"eV": 1.61, "percent_on_the_guest": 2}}, "0": {"nearest_atoms_Å": {"Se": [2.27, 2.36, 2.36, 2.37], "Mo": [2.78]}, "largest_move_of_a_host_atom_Å": 0.19, "the_cell's_moment_μB": 1, "moment_on_the_guest_μB": 0.0, "highest_filled_orbital": {"eV": 0.88, "percent_on_the_guest": 0}, "lowest_empty_orbital": {"eV": 1.63, "percent_on_the_guest": 2}}}}, "DD-RSH-CAM": {"moments_and_shares": "Hirshfeld's and Voronoi's, in our DFT code", "by_charge": {"+1": {"nearest_atoms_Å": {"Se": [2.29, 2.35, 2.36, 2.37], "Mo": [2.78]}, "largest_move_of_a_host_atom_Å": 0.15, "the_cell's_moment_μB": 0, "highest_filled_orbital": {"eV": -0.24, "percent_on_the_guest": 1}, "lowest_empty_orbital": {"eV": 1.6, "percent_on_the_guest": 2}}, "0": {"nearest_atoms_Å": {"Se": [2.28, 2.38, 2.38, 2.39], "Mo": [2.81]}, "largest_move_of_a_host_atom_Å": 0.2, "the_cell's_moment_μB": 1, "moment_on_the_guest_μB": 0.0, "highest_filled_orbital": {"eV": 0.78, "percent_on_the_guest": 0}, "lowest_empty_orbital": {"eV": 1.61, "percent_on_the_guest": 2}}}}}, "structure": {"host": {"relaxed_in": "r²SCAN+rVV10", "relaxed_by": "our DFT code", "cell": {"a": 3.305, "c": 13.093}, "sites": [["Mo", "2c", "1/3", "2/3", 0.25], ["Se", "4f", "1/3", "2/3", 0.6234]], "starting_structure": "a calculated one from the Materials Project"}, "defect_in_r²SCAN+rVV10": {"supercell_vectors_Å": [[9.916, 0.0, 0.0], [4.958, 8.588, 0.0], [0.0, 0.0, 13.093]], "the_16_nearest_atoms_from_the_guest_by_charge_Å": {"+1": [["Se", 0.02, 0.0, -2.26], ["Se", -1.75, -1.02, 1.14], ["Se", 0.03, 2.05, 1.14], ["Se", 1.79, -1.01, 1.14], ["Mo", 0.02, 0.0, 2.74], ["Se", -3.29, 0.0, -2.17], ["Se", -1.64, -2.86, -2.17], ["Se", -1.63, 2.87, -2.17], ["Se", 1.68, -2.86, -2.16], ["Se", 1.67, 2.87, -2.17], ["Se", 3.33, 0.0, -2.17], ["Se", -3.29, 1.92, 1.15], ["Se", 0.02, -3.82, 1.15], ["Se", 3.34, 1.92, 1.16], ["Mo", -1.66, -0.96, -3.84], ["Mo", 0.03, 1.95, -3.84]]}}}, "notes": {"on all the methods": ["Charges from +3 to −1 were calculated, in a supercell of 54 atoms whose images lie 9.9 Å apart. There, at one mean-value k-point, away from Γ, VASP relaxed 52 defect structures with PBEsol, and then, with r²SCAN+rVV10, the best at each charge that the defect held. A relaxation stops, often at its first step in the second functional, once it is predicted to gain under 4 meV more in the first or 8 meV in the second (16 after its first step), and that gain is counted. One that runs out of steps may have up to 50 meV left. The size correction (after Kumagai and Oba) uses a static permittivity of 6.8 to 16.4 by axis. That correction takes the crystal as uniform, and served for the search's comparisons of sites, structures and spins in PBEsol and r²SCAN+rVV10, and for relaxation energies. For the formation energies and levels it was then replaced, in each functional and supercell, by a like correction for a Gaussian charge in a stack of dielectric slabs, one for each layer, with 0.6 Å of vacuum between them and the same overall permittivities. That includes a dipole across the nearest gap between layers, whose size was matched to the far atoms' potentials. None of the tests against measurements used the slabs. Of the structures in PBEsol, 36 began from random places, at charges of +1, 0 and −1. Where PBEsol left other forms near the best there, the lowest few were relaxed in r²SCAN+rVV10 too. Last, three in PBEsol began from the best structure of a nearby charge. That stage found no clearly lower state that is counted.", "Only its likeliest places and some random ones were calculated, so a lower one may have been missed.", "A guest that takes a host atom's site, and leaves that atom between the others, can count as this defect too, but the search often misses such forms. The values aren't compared with those of the two as separate defects, which may cost less.", "Only the nearest neighbours are listed, so longer bonds may be left out.", "Every value leaves out spin–orbit coupling, which in r²SCAN+rVV10 hardly changes the host's gap.", "The host was relaxed with its symmetry kept. On a coarser k-mesh that both codes took, VASP's gap with the supercell's PAW files differs from our DFT code's in HSE06 by −0.001 eV (−0.1%), and in DD-RSH-CAM by +0.014 eV (+1.0%).", "DD-RSH-CAM's share of exact exchange comes from the electronic permittivity in r²SCAN, and wasn't made self-consistent. Fitted to the screening in the random-phase approximation on r²SCAN's bands, its inverse range is 1.35 Å⁻¹.", "The search can still miss a lower structure. In 91 settled defects of a random sample, twelve further random starting structures at each charge that they held lowered the least energy at some Fermi level by over 0.1 eV in 11, in r²SCAN's first supercell. The median of those falls was 0.4 eV (17% of the gap), and the largest 1.9 eV. Counting unstable charges too, 27 of 424 states fell by over 0.1 eV. This record's values include no such further random structures.", "To scale any error here, 0.1 eV is 7.2% of this crystal's gap in HSE06. The tests and other runs of ours that the methods' notes cite mostly used earlier builds of the programs."], "on r²SCAN+rVV10": ["Aligned by the mean electrostatic potential, HSE06's valence-band top lies 0.24 eV below r²SCAN+rVV10's, and its conduction-band bottom 0.18 eV above r²SCAN+rVV10's, whose gap is 0.98 eV with the supercell's settings. Unless it is said below, a deep level stays put while those edges move, so its depth changes by that edge's shift.", "With r²SCAN+rVV10, VASP also relaxed the states that are stable or nearly so in a larger supercell, of 114 atoms whose images lie 14.4 Å apart, and corrected them likewise. That changed their energies by 0.00 eV at +1, −0.10 eV at 0 and −0.06 eV at −1. In that cell they and the perfect crystal were last relaxed with four k-points in place of one, which by itself changed their energies by up to 0.01 eV, except that a state with a trapped or a widely spread carrier kept one, and takes that change from a state without it. The results include those changes, while the structures are the first cell's. Any other charge takes the change of the nearest one that was repeated. Counting from the valence-band top, the first cell alone gave (+1/0) shallow, about 0.054 eV from the conduction-band bottom by a hydrogen-like model.", "The level (+1/0) is shallow: no deeper state of its electron was found by a search that began in PBEsol, and a hydrogen-like model with a calculated band mass of 0.59 free-electron masses binds it by roughly 0.054 eV. No negative state was found to be stable in the gap (though the crossing (+1/−1) lies only 0.06 eV inside the conduction band).", "At a charge of +1, it has 4 Se at 2.26 to 2.35 Å and 1 Mo at 2.74 Å.", "At a charge of −1 it or the atoms near it can rearrange, but the best such structure that was found misses being stable by 0.17 eV where it comes nearest: it has 6 Se at 2.49 to 2.53 Å.", "Each layer's mean position in its plane was held, since in a supercell one defect can make whole layers slide, as it couldn't in a large crystal. Where Cu has a partly filled d or f shell, its levels are less sure, since r²SCAN misplaces such a shell.", "The chemical potentials rest on energies at 0 K in r²SCAN+rVV10, by our DFT code, of the elements, the host and any competing phases, each relaxed within its symmetry and searched for lower magnetic states in small cells. Those phases were picked from lists of known and predicted crystals by earlier calculations and learned potentials' estimates, so one may have been missed. Unmeasured cells that seem to be only the host with a little of the guest weren't counted."], "on HSE06": ["Our DFT code then relaxed the perfect cell and three of the defect's structures in HSE06, on the same lattice but without dispersion forces. The perfect cell's atoms moved by up to 0.02 Å, which gained 0.16 eV, and the defect's structures were given the same moves beforehand. The valence-band top and the gap of 1.41 eV are HSE06's by our DFT code for the crystal's own cell, whose atoms were relaxed likewise, but on a k-mesh and with its symmetry kept. That widened the gap by 0.02 eV.", "A carrier is widely spread in the hybrid. Such an electron's level is less sure, and for interstitial 3d metals in Si has come out too shallow.", "At each structure's end our DFT code searched for a lower electronic state, with the net spin free. The atoms were held in that search, so it can miss a state that is lower only once they have moved. At a charge of 0 the state that counts is that search's, with one unpaired electron, and lies 0.09 eV below the state with one unpaired electron from which the search began, which is part of its gain on relaxing.", "With r²SCAN+rVV10, VASP also relaxed the states that are stable or nearly so in a larger supercell, of 114 atoms whose images lie 14.4 Å apart, and corrected them likewise. That changed their energies by 0.00 eV at +1, −0.10 eV at 0 and −0.06 eV at −1. In that cell they and the perfect crystal were last relaxed with four k-points in place of one, which by itself changed their energies by up to 0.01 eV, except that a state with a trapped or a widely spread carrier kept one, and takes that change from a state without it. HSE06 wasn't run in that cell, and its energies at those charges are given the same changes. Any other charge takes the change of the nearest one that was repeated.", "As the Fermi level rises through the gap, the defect's charge goes from +1 to 0. (+1/0) lies 1.15 eV above the valence-band top and 0.26 eV below the conduction-band bottom. No negative state was found to be stable in the gap (though the crossing (0/−1) lies only 0.18 eV inside the conduction band).", "Counting from the valence-band top, the study from r²SCAN+rVV10's energies, in HSE06's gap of 1.39 eV on r²SCAN's structure, has (+1/0) shallow, about 0.054 eV from the conduction-band bottom by a hydrogen-like model.", "At a charge of +1, it has 4 Se at 2.28 to 2.36 Å and 1 Mo at 2.76 Å. At a charge of 0, with one unpaired electron and 58% of the atoms' spin on two Mo, it has 4 Se at 2.27 to 2.37 Å.", "At a charge of −1 it can rearrange, but the best such structure that was found misses being stable by 0.18 eV where it comes nearest: it has 6 Se at 2.51 to 2.55 Å.", "The defect's own relaxation in HSE06 gained 0.01 eV at +1, 0.12 eV at 0 and 0.00 eV at −1. At a charge of 0 a carrier has a wide orbital, which in so small a cell gains up to 0.12 eV too much by exchange with itself, so it may be bound that much less.", "The following capture's numbers are only for information, and aren't settled, since a carrier has a wide orbital, which so small a cell confines. At a charge of 0 the defect can capture a hole from the valence-band top, which frees 1.15 eV. The atoms then move, by 2.1 amu^½ Å in mass-weighted distance, and give 0.19 eV to phonons, so the emission peaks at 0.96 eV. By the forces that set off that motion, the phonons' mean energy is 25 meV, and so the Huang–Rhys factor is 7.4. That makes the band 0.16 eV wide at half its height in the cold, and 0.24 eV at 300 K. The two states' parabolas cross 1.2 eV up, which is the classical barrier to capture without light. Any error in HSE06's gap passes into these energies.", "Each layer's mean position in its plane was held, since in a supercell one defect can make whole layers slide, as it couldn't in a large crystal. Where Cu has a partly filled d or f shell, its levels are less sure, since its starting structures and spins come from semilocal functionals, and a hybrid too can misplace such a shell."], "on DD-RSH-CAM": ["Our DFT code then relaxed the perfect cell and three of the defect's structures in DD-RSH-CAM, on the same lattice but without dispersion forces. The perfect cell's atoms moved by up to 0.02 Å, which gained 0.14 eV, and the defect's structures were given the same moves beforehand. The valence-band top and the gap of 1.38 eV are DD-RSH-CAM's by our DFT code for the crystal's own cell, whose atoms were relaxed likewise, but on a k-mesh and with its symmetry kept. That widened the gap by 0.02 eV. DD-RSH-CAM's share of exact exchange falls from 100% at short range to 8% at long range, which is the inverse of the crystal's electronic permittivity, and is half way between at 0.4 Å. Where a band edge is made of d levels whose shell isn't full, DD-RSH-CAM's gap can be far too wide: by 1 to 3 eV in the monoxides from MnO to NiO (Liu et al., 2020, J. Phys.: Condens. Matter 32, 015502). In our tests it is 0.7 eV too wide in TiO₂, whose shell is empty, and in LiCoO₂, whose cobalt has no moment, it is 6.5 eV where HSE06 gives 4.2.", "A carrier is widely spread in the hybrid. Such an electron's level is less sure, and for interstitial 3d metals in Si has come out too shallow.", "At each structure's end our DFT code searched for a lower electronic state, with the net spin free. The atoms were held in that search, so it can miss a state that is lower only once they have moved. At a charge of 0 the state that counts is that search's, with one unpaired electron, and lies 0.09 eV below the state with one unpaired electron from which the search began, which is part of its gain on relaxing.", "With r²SCAN+rVV10, VASP also relaxed the states that are stable or nearly so in a larger supercell, of 114 atoms whose images lie 14.4 Å apart, and corrected them likewise. That changed their energies by 0.00 eV at +1, −0.10 eV at 0 and −0.06 eV at −1. In that cell they and the perfect crystal were last relaxed with four k-points in place of one, which by itself changed their energies by up to 0.01 eV, except that a state with a trapped or a widely spread carrier kept one, and takes that change from a state without it. DD-RSH-CAM wasn't run in that cell, and its energies at those charges are given the same changes. Any other charge takes the change of the nearest one that was repeated.", "As the Fermi level rises through the gap, the defect's charge goes from +1 to 0. (+1/0) lies 1.10 eV above the valence-band top and 0.28 eV below the conduction-band bottom. No negative state was found to be stable in the gap (though the crossing (0/−1) lies only 0.05 eV inside the conduction band).", "Counting from the valence-band top, the study from r²SCAN+rVV10's energies, in HSE06's gap of 1.4 eV, has (+1/0) shallow, about 0.054 eV from the conduction-band bottom by a hydrogen-like model.", "At a charge of +1, it has 4 Se at 2.29 to 2.37 Å and 1 Mo at 2.78 Å. At a charge of 0, with one unpaired electron and 71% of the atoms' spin on three Mo, it has 4 Se at 2.28 to 2.39 Å.", "At a charge of −1 it can rearrange, but the best such structure that was found misses being stable by 0.05 eV where it comes nearest: it has 6 Se at 2.52 to 2.56 Å.", "The defect's own relaxation in DD-RSH-CAM gained 0.03 eV at +1, 0.14 eV at 0 and 0.01 eV at −1. At a charge of 0 a carrier has a wide orbital, which in so small a cell gains up to 0.14 eV too much by exchange with itself, so it may be bound that much less.", "The following capture's numbers are only for information, and aren't settled, since a carrier has a wide orbital, which so small a cell confines. At a charge of 0 the defect can capture a hole from the valence-band top, which frees 1.10 eV. The atoms then move, by 2.2 amu^½ Å in mass-weighted distance, and give 0.20 eV to phonons, so the emission peaks at 0.90 eV. By the forces that set off that motion, the phonons' mean energy is 25 meV, and so the Huang–Rhys factor is 8.0. That makes the band 0.17 eV wide at half its height in the cold, and 0.25 eV at 300 K. The two states' parabolas cross 0.99 eV up, which is the classical barrier to capture without light. Any error in DD-RSH-CAM's gap passes into these energies.", "Each layer's mean position in its plane was held, since in a supercell one defect can make whole layers slide, as it couldn't in a large crystal. Where Cu has a partly filled d or f shell, its levels are less sure, since its starting structures and spins come from semilocal functionals, and a hybrid too can misplace such a shell."]}, "run_times": ["HSE06 single point, with a search for lower states, in our DFT code, 2 runs (54 to 55 atoms): 235 to 1,041 s each on 8 vCPUs (Intel Xeon).", "HSE06 relaxation, with a search for lower states, in our DFT code, 4 runs (54 to 55 atoms): 549 to 5,154 s each on 8 vCPUs (AMD EPYC, Intel Xeon).", "HSE06 band edges of the host in our DFT code, 2 runs (6 atoms): 7 to 11 s each on 16 vCPUs (Intel Xeon).", "HSE06 relaxation of the host's own cell in our DFT code (6 atoms): 10 s on 8 vCPUs (AMD EPYC).", "DD-RSH-CAM single point, with a search for lower states, in our DFT code, 2 runs (54 to 55 atoms): 292 to 1,826 s each on 8 vCPUs (AMD EPYC, Intel Xeon).", "DD-RSH-CAM relaxation, with a search for lower states, in our DFT code, 4 runs (54 to 55 atoms): 791 to 5,830 s each on 8 vCPUs (AMD EPYC, Intel Xeon).", "DD-RSH-CAM band edges of the host in our DFT code, 2 runs (6 atoms): 12 to 14 s each on 16 vCPUs (Intel Xeon).", "DD-RSH-CAM relaxation of the host's own cell in our DFT code (6 atoms): 13 s on 8 vCPUs (AMD EPYC).", "HSE06 single point of a reference in our DFT code (1 atoms): 14 s on 8 vCPUs (AMD EPYC).", "r²SCAN+rVV10 single point, with a search for lower states, in our DFT code, 2 runs (54 to 55 atoms): 124 to 209 s each on 8 vCPUs (AMD EPYC).", "r²SCAN+rVV10 single point of a reference in our DFT code (1 atoms): 3 s on 8 vCPUs (AMD EPYC)."]}